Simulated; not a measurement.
{"formula": "CaZrO3", "space_group": "Cmcm", "property": "Seebeck coefficient against doping and temperature", "of": {"carriers": "electrons"}, "method": {"name": "Boltzmann equation at a constant relaxation time, on r²SCAN's bands with spin–orbit coupling", "program": "The DFT code and BoltzTraP2 26.3.1", "known_error": "In our only tests with gaps over 1 eV in r²SCAN, on three oxides and TiCoSb, whose gaps reach 2.2 eV, it fell short of all 14 measured coefficients, typically by a third. Our checks add no k-points between the lines that a note describes, so a value can occasionally be off by several times what they show, above all where many bands cross near an edge, as in a supercell."}, "notes": ["Each mass is that of one parabolic band with as many electrons and the same conductivity or Seebeck coefficient.", "The values without an axis are for grains of all orientations side by side.", "While one sign of carrier conducts, the coefficient depends on how the relaxation time changes with energy, and not on its length. The second set of values has scattering in proportion to the density of states, which in doped crystals missed measurements by more, nearly always falling short, and sometimes had the wrong sign.", "Doping only moves the Fermi level in the static crystal's bands, which is crude at 10²¹ per cm³. Phonon drag and polarons are left out, and whether the crystal can be so doped or so heated isn't calculated.", "The remaining notes are on the crystal's structure and ground state.", "The gap in r²SCAN is typically 20 to 30% too narrow, by our tests."], "structure": {"cell": {"a": 8.02, "b": 8.078, "c": 8.085}, "sites": [["Ca", "4c", 0, 0.0106, 0.25], ["Ca", "4c", 0, 0.4812, 0.25], ["Zr", "8d", 0.25, 0.25, 0], ["O", "8e", 0.1838, 0, 0], ["O", "8f", 0, 0.3112, 0.5529], ["O", "8g", 0.1878, 0.2582, 0.25]], "relaxed_in": "r²SCAN", "starting_structure": "a guess, made by putting other elements into another crystal's structure, and relaxing or resizing it with learned potentials"}, "values": {"net_doping_per_cm3": [1e+18, 1e+19, 1e+20, 1e+21], "seebeck_coefficient_microvolt_per_K": {"300 K": [-469, -274, -107, -37], "600 K": [-562, -365, -180, -72], "900 K": [-624, -426, -237, -104]}, "seebeck_coefficient_with_scattering_by_density_of_states_microvolt_per_K": {"300 K": [-423, -230, -74, 0], "600 K": [-510, -314, -132, -11], "900 K": [-560, -362, -172, -30]}, "seebeck_coefficient_by_axis_microvolt_per_K": {"a": {"300 K": [-467, -272, -104, -58], "600 K": [-562, -365, -182, -102], "900 K": [-637, -440, -254, -140]}, "b": {"300 K": [-469, -274, -107, -29], "600 K": [-561, -364, -179, -59], "900 K": [-618, -421, -230, -88]}, "c": {"300 K": [-469, -275, -107, -40], "600 K": [-563, -366, -182, -76], "900 K": [-627, -429, -240, -108]}}, "conductivity_over_relaxation_time_1e18_per_ohm_m_s": {"300 K": [0.041, 0.41, 4.0, 34], "600 K": [0.04, 0.4, 3.9, 34], "900 K": [0.038, 0.38, 3.7, 33]}, "conductivity_over_relaxation_time_by_axis_1e18_per_ohm_m_s": {"a": {"300 K": [0.012, 0.12, 1.2, 11], "600 K": [0.011, 0.11, 1.1, 12], "900 K": [0.011, 0.11, 1.1, 12]}, "b": {"300 K": [0.057, 0.57, 5.6, 44], "600 K": [0.055, 0.55, 5.4, 43], "900 K": [0.052, 0.52, 5.1, 41]}, "c": {"300 K": [0.054, 0.54, 5.2, 47], "600 K": [0.052, 0.52, 5.1, 47], "900 K": [0.051, 0.5, 5.0, 46]}}, "fermi_level_above_the_conduction_band_bottom_eV": {"300 K": [-0.08, -0.01, 0.09, 0.37], "600 K": [-0.21, -0.08, 0.06, 0.36], "900 K": [-0.36, -0.18, 0.02, 0.34]}, "conductivity_mass_in_electron_masses": {"300 K": [0.69, 0.69, 0.71, 0.82], "600 K": [0.71, 0.71, 0.73, 0.83], "900 K": [0.74, 0.74, 0.75, 0.86]}, "seebeck_mass_in_electron_masses": {"300 K": [0.83, 0.83, 0.84, 1.2], "600 K": [0.85, 0.85, 0.87, 1.2], "900 K": [0.92, 0.92, 0.94, 1.3]}, "highest_power_factor_over_relaxation_time_1e10_W_per_m_K2_s": {"300 K": 4.7, "600 K": 17, "900 K": 35}, "doping_at_that_power_factor_per_cm3": {"300 K": 1e+21, "600 K": 1e+21, "900 K": 1e+21}, "seebeck_coefficient_at_that_power_factor_microvolt_per_K": {"300 K": -37, "600 K": -72, "900 K": -104}, "with_a_coefficient_of_at_least_100_microvolt_per_K": {"highest_power_factor_over_relaxation_time_1e10_W_per_m_K2_s": {"300 K": 4.6, "600 K": 14}, "doping_at_that_power_factor_per_cm3": {"300 K": 7e+19, "600 K": 4e+20}, "seebeck_coefficient_at_that_power_factor_microvolt_per_K": {"300 K": -128, "600 K": -102}}, "gap_of_these_bands_eV": 4.16}, "ground_state": {"method": "r²SCAN", "program": "dft", "energy_above_hull_meV_per_atom": 35, "magnetic_order": "none"}, "notes_on_the_results": {"notes": ["The bands have a gap of 4.16 eV, against a gap of 4.17 eV without spin–orbit coupling.", "Within 0.3 eV of their bottom, the conduction bands have minima at Γ (one valley).", "The sums count the calculated bands' states within 1.2 eV of the band edges, with BoltzTraP2's limit on the Fermi function's argument (fd._FD_XMAX) set to 60. For the second set, our script finds the mean squared velocity at each energy in bins of 0.005 meV, on up to eight randomly shifted k-meshes.", "BoltzTraP2 interpolated the bands from 473 k-points that symmetry leaves distinct, and misses further points near the edges by about 2 meV. The crystal's lattice planes lie up to 8.1 Å apart, so each k-point near a band edge was put on a line of 12 across the zone, at right angles to those planes. As a check, the sums were repeated with lines of half as many, and with a Fourier series that is smoother from one line to the next, each time with other random shifts. That changes the given tables of Seebeck coefficients and conductivities by 2% or less, with a coefficient's size taken as at least 86 μV/K and at most 500.", "The highest power factor is sought among the dopings of 10¹⁷ to 10²¹ per cm³ that give the coefficient the carriers' own sign, and leave the Fermi level within 0.5 eV of the gap. At 300, 600 and 900 K it is still rising at one of those limits. At 300 and 600 K its coefficient is under 100 μV/K in size, so the carriers' own conduction of heat would leave a poor thermoelectric.", "The remaining notes are on the crystal's structure and ground state.", "The crystal lies 35 meV per atom above another structure of this formula, a measured one (COD 1532747) in space group Pnma."]}, "run_times": {"this_property": ["r²SCAN+SOC single point with band energies, 3 runs (20 atoms, 32 k-points): from 24 s (bands at 31 k-points) to 54 s (bands at 118 k-points) on 16 vCPUs (AMD EPYC), summing to 2.0 min.", "r²SCAN+SOC single point with band energies, 2 runs (20 atoms, 32 k-points, bands at 159 k-points): 2.8 to 4.6 min each on 16 vCPUs (Intel Xeon).", "BoltzTraP2, band interpolation and Boltzmann transport, 3 runs (20 atoms, 22 bands): from 22 s to 27 s (both of those: 473 irreducible k-points) on 4 vCPUs, summing to 72 s.", "BoltzTraP2, band interpolation and search for valleys (20 atoms, 22 bands, 161 irreducible k-points): 3 s on 4 vCPUs (AMD EPYC).", "Together these used 2.6 vCPU-hours."]}}